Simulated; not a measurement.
{"formula": "RbFeCr2O8", "space_group": "Pnma", "property": "electronic permittivity and Born charges", "method": {"name": "HSE06 perturbation theory, with the ions held, on the structure from r²SCAN+U (U = 2.5 eV on Fe and 1 eV on Cr), in its magnetic order", "program": "dft", "known_error": "In our tests of HSE06 on 15 magnetic insulators, beside four in which it gave no value or didn't finish, the electronic permittivity was typically 6% from the measured one, and no crystal's mean error was much over 10%, except in two compounds of Eu, whose values were 20 and 51% too high."}, "notes": ["The indices and the reflectance, at normal incidence, hold well below the gap and above the vibrations, and the polarisability is by Clausius and Mossotti's relation. A single permittivity is a mean over directions, and the single index and the reflectance follow from the mean electronic permittivity. The principal indices are listed lowest first, and the birefringence is their spread.", "Tensors have x along a and y in the plane of a and b, and a Born tensor is that of the atom at its site's listed position, with a row for each direction of the field. An element's sites are numbered in the structure's order.", "The structure's stability wasn't tested in HSE06.", "The remaining notes are on the crystal's structure and ground state.", "In our tests on oxides, the gap in r²SCAN with a U missed measured ones by 0.5 eV on average, and was about as often too wide as too narrow.", "r²SCAN+U can choose the wrong magnetic order, or give one to a crystal that really has none."], "structure": {"cell": {"a": 14.593, "b": 5.467, "c": 8.803}, "sites": [["Rb", "4c", 0.1221, 0.25, 0.0487], ["Fe", "4c", 0.1576, 0.25, 0.506], ["Cr", "4c", 0.3373, 0.25, 0.2545], ["Cr", "4c", 0.4359, 0.25, 0.8155], ["O", "4c", 0.0298, 0.25, 0.5822], ["O", "4c", 0.2862, 0.25, 0.4239], ["O", "4c", 0.4448, 0.25, 0.28], ["O", "4c", 0.4594, 0.25, 0.6379], ["O", "8d", 0.1259, 0.5029, 0.3536], ["O", "8d", 0.1941, 0.5041, 0.6576]], "relaxed_in": "r²SCAN+U (U = 2.5 eV on Fe and 1 eV on Cr)", "starting_structure": "a calculated one from the Materials Project"}, "values": {"electronic_permittivity": 3.82, "refractive_index": 1.95, "principal_refractive_indices": [1.901, 1.923, 2.037], "birefringence": 0.136, "reflectance_below_the_gap": 0.104, "electronic_polarisability_Å3_per_formula_unit": 20.3, "electronic_permittivity_tensor": [[3.61, 0, 0], [0, 4.15, 0], [0, 0, 3.7]], "born_charges_e": [{"site": "Rb", "mean": 1.36, "tensor": [[1.35, 0, -0.2], [0, 1.25, 0], [0.01, 0, 1.49]]}, {"site": "Fe", "mean": 5.31, "tensor": [[5.08, 0, 0.49], [0, 6.23, 0], [-1.04, 0, 4.63]]}, {"site": "Cr1", "mean": 3.77, "tensor": [[2.94, 0, -1.57], [0, 4.09, 0], [-0.13, 0, 4.28]]}, {"site": "Cr2", "mean": 3.87, "tensor": [[3.78, 0, 0.29], [0, 4.64, 0], [-0.32, 0, 3.2]]}, {"site": "O1", "mean": -1.72, "tensor": [[-3.27, 0, 1.34], [0, -0.72, 0], [1.2, 0, -1.15]]}, {"site": "O2", "mean": -2.28, "tensor": [[-2.61, 0, 2.07], [0, -0.93, 0], [2.02, 0, -3.32]]}, {"site": "O3", "mean": -1.01, "tensor": [[-2.14, 0, -0.29], [0, -0.4, 0], [-0.24, 0, -0.49]]}, {"site": "O4", "mean": -1.27, "tensor": [[-0.6, 0, 0.27], [0, -0.57, 0], [0.55, 0, -2.63]]}, {"site": "O5", "mean": -2.04, "tensor": [[-1.47, 1.21, -0.54], [1.59, -3.53, 1.18], [-0.35, 0.75, -1.11]]}, {"site": "O6", "mean": -1.98, "tensor": [[-0.79, -0.34, -0.32], [0.32, -3.26, -1.83], [0.22, -1.64, -1.9]]}]}, "ground_state": {"method": "r²SCAN+U", "program": "dft", "energy_above_hull_meV_per_atom": 0, "magnetic_order": "antiferromagnetic"}, "run_times": {"this_property": ["HSE06 single point (48 atoms, 6 k-points, spin-polarised): 3.3 min on 16 vCPUs (Intel Xeon).", "HSE06 DFPT permittivity and Born charges with their ground state (48 atoms, 6 k-points, further k-points of its own for the field's response, spin-polarised): 28 min on 32 vCPUs (Intel Xeon).", "Together these used 16 vCPU-hours."]}}